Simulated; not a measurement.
{"formula": "C8H7Co2O6P", "space_group": "Cc", "property": "Bader charges", "method": {"name": "r²SCAN+rVV10, with Bader's analysis of the density", "program": "our DFT code", "known_error": "In our tests on over 100 crystals, our DFT code's and VASP's mean charges of an element differed by 0.01 e in the median, and by about 0.3 e at most, in perchlorates, where our DFT code's match a calculation with all the electrons."}, "notes": ["Sites are numbered by element in the order of the structure's list, and are given only where an element's atoms differ by 0.05 e or more.", "A Bader charge is not an oxidation state: in a salt it's usually smaller, and in an alloy it also counts how the atoms share the space.", "Our own script averages the atoms' charges, and gives any maximum of the density on a bond between two like atoms of a non-metal or metalloid to those atoms.", "The remaining notes are on the crystal's structure and ground state.", "Without a U, the gap in r²SCAN+rVV10 of a compound with moments on an open d shell can be several times too narrow.", "r²SCAN+rVV10 can choose the wrong magnetic order, or give one to a crystal that really has none."], "structure": {"cell": {"a": 7.314, "b": 23.759, "c": 5.302, "beta": 93.14}, "sites": [["Co", "4a", 0, 0.008, 0], ["Co", "4a", 0.091, 0.4642, 0.3916], ["H", "4a", 0.1438, 0.3351, 0.9332], ["H", "4a", 0.1722, 0.2732, 0.559], ["H", "4a", 0.2525, 0.2003, 0.1148], ["H", "4a", 0.2678, 0.1209, 0.708], ["H", "4a", 0.265, 0.4395, 0.7783], ["H", "4a", 0.3888, 0.1627, 0.4988], ["H", "4a", 0.4809, 0.2566, 0.3994], ["C", "4a", 0.1042, 0.1575, 0.3948], ["C", "4a", 0.1181, 0.1928, 0.1856], ["C", "4a", 0.2773, 0.1325, 0.5105], ["C", "4a", 0.2762, 0.3262, 0.8619], ["C", "4a", 0.2925, 0.2916, 0.6548], ["C", "4a", 0.3883, 0.3944, 0.1823], ["C", "4a", 0.4282, 0.3528, 0.9813], ["C", "4a", 0.4651, 0.2824, 0.5653], ["P", "4a", 0.3428, 0.0698, 0.3421], ["O", "4a", 0.0137, 0.0692, 0.7416], ["O", "4a", 0.1637, 0.0361, 0.2821], ["O", "4a", 0.2337, 0.3948, 0.2719], ["O", "4a", 0.2797, 0.4777, 0.7193], ["O", "4a", 0.4333, 0.0861, 0.1024], ["O", "4a", 0.4681, 0.035, 0.5263]], "relaxed_in": "r²SCAN+rVV10", "starting_structure": "a measured one from the Crystallography Open Database"}, "values": {"mean_charges_e": {"Co": 1.42, "H": 0.14, "C": 0.11, "P": 3.64, "O": -1.38}, "charges_of_unlike_sites_e": {"H1": 0.07, "H2": 0.06, "H3": 0.05, "H4": 0.12, "H5": 0.58, "H6": 0.04, "H7": 0.04, "C1": -0.01, "C2": -0.04, "C3": -0.64, "C4": -0.04, "C5": -0.01, "C6": 1.66, "C7": -0.04, "C8": -0.04, "O1": -1.27, "O2": -1.49, "O3": -1.25, "O4": -1.25, "O5": -1.52, "O6": -1.51}, "mean_basin_volumes_Å3": {"Co": 9.2, "H": 5.8, "C": 10.1, "P": 3.5, "O": 13.9}}, "ground_state": {"method": "r²SCAN+rVV10", "program": "our DFT code", "energy_above_hull_meV_per_atom": 150, "magnetic_order": "ferrimagnetic"}, "run_times": {"this_property": ["Our DFT code, r²SCAN+rVV10 single point with Bader charges (48 atoms, 96 k-points, spin-polarised): 4.2 min on 16 vCPUs (AMD EPYC)."]}}